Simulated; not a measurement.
{"formula": "(N2H5)4(P4O12)", "space_group": "P-1", "property": "relaxed structure and formation energy", "method": {"name": "r²SCAN+rVV10", "program": "dft", "known_error": "On molecular and organic crystals with hydrogen in our tests, none with a Hubbard U, it put 14 formation energies 0.1 eV per atom below their measured enthalpies, and made volumes 5% too small, on average. Its competing phases and elements may have used any of our builds. Put on one zero, their energies agreed within 0.13 meV per atom in nine of ten, but about one magnetic run in fifty ended in another state."}, "notes": ["The hull is built from a list of measured and predicted phases of these elements, in the same method. Most of those were relaxed by a learned potential and then loosely by DFT, which in a few left the potential's cell as it was.", "The formation energy leaves out zero-point energy, which matters with so much hydrogen, and in our tests those of compounds rich in N–H bonds lay 0.06 to 0.19 eV per atom below their measured enthalpies.", "The cohesive energy is relative to free atoms, and not to free molecules.", "A label such as P1 counts that element's sites, in the structure's order.", "In a crystal of molecules, the gap in r²SCAN+rVV10 was typically 35 to 45% narrower than by G₀W₀ in our tests."], "caution": "Some of these results are doubtful; see the notes after them.", "values": {"formation_energy_eV_per_atom": -1.019, "energy_above_hull_meV_per_atom": 130, "cohesive_energy_eV_per_atom": 4.05, "band_gap_eV": 5.65, "gap_is_direct": false, "least_direct_gap_eV": 5.7, "density_g_per_cm3": 1.9, "volume_Å3_per_atom": 8.89, "magnetic_order": "none", "dimensions_of_bonding": 0, "is_polar": false, "nearest_neighbours_Å": {"N–H": 1.02, "P–O": 1.48}, "neighbours": {"P1 and P2": "4 O at 1.48 to 1.62 Å", "O1 and O4": "2 P at 1.61 to 1.62 Å (131 to 132° apart)", "O2, O3, O5 and O6": "1 P at 1.48 to 1.49 Å", "N1 and N4": "2 H at 1.02 Å (106 to 108° apart) and 1 N at 1.44 to 1.45 Å", "N2 and N3": "3 H at 1.03 to 1.04 Å and 1 N at 1.44 to 1.45 Å", "H1, H2, H8 and H10": "1 N at 1.02 to 1.04 Å, facing 1 O at 1.76 to 1.95 Å (N–H···O 153 to 169°)", "H3": "1 N at 1.02 Å, facing 1 N at 2.16 Å (N–H···N 149°)", "H4, H5 and H9": "1 N at 1.02 to 1.03 Å, facing 1 O at 2.06 to 2.23 Å (N–H···O 138 to 165°)", "H6 and H7": "1 N at 1.04 Å, facing 1 O at 1.73 to 1.74 Å (N–H···O 161 to 166°)"}, "lowest_mixture_of_other_formulas": [{"formula": "(NH4)4P4O12", "space_group": "Cmce", "share_of_atoms": 0.545, "formation_energy_eV_per_atom": -1.334, "structure_is_from": "the Materials Project"}, {"formula": "(NH4)4P2O7", "space_group": "C2/c", "share_of_atoms": 0.377, "formation_energy_eV_per_atom": -1.087, "structure_is_from": "the Materials Project"}, {"formula": "N2", "space_group": "P4_2/mnm", "share_of_atoms": 0.061, "formation_energy_eV_per_atom": -0.047, "structure_is_from": "the Materials Project"}, {"formula": "PN2H", "space_group": "P2_12_12_1", "share_of_atoms": 0.017, "formation_energy_eV_per_atom": -0.521, "structure_is_from": "the Materials Project"}], "energy_above_that_mixture_meV_per_atom": 130}, "structure": {"cell": {"a": 7.277, "b": 7.59, "c": 8.393, "alpha": 68.24, "beta": 65.54, "gamma": 84.46}, "sites": [["P", "2i", 0.1686, 0.1272, 0.2357], ["P", "2i", 0.2166, 0.7741, 0.5146], ["O", "2i", 0.0243, 0.2383, 0.3693], ["O", "2i", 0.0435, 0.0103, 0.2045], ["O", "2i", 0.253, 0.6457, 0.4081], ["O", "2i", 0.2714, 0.9926, 0.3726], ["O", "2i", 0.3305, 0.2682, 0.0764], ["O", "2i", 0.3258, 0.7471, 0.6372], ["N", "2i", 0.1483, 0.6414, 0.1041], ["N", "2i", 0.2677, 0.2633, 0.5906], ["N", "2i", 0.2756, 0.8058, 0.9551], ["N", "2i", 0.2888, 0.2355, 0.7622], ["H", "2i", 0.1512, 0.1674, 0.6294], ["H", "2i", 0.17, 0.6311, 0.2202], ["H", "2i", 0.1612, 0.2858, 0.8398], ["H", "2i", 0.2121, 0.527, 0.0704], ["H", "2i", 0.2157, 0.927, 0.9773], ["H", "2i", 0.2396, 0.4026, 0.5243], ["H", "2i", 0.2778, 0.8092, 0.8295], ["H", "2i", 0.4027, 0.2334, 0.4988], ["H", "2i", 0.4094, 0.3214, 0.7276], ["H", "2i", 0.4236, 0.7978, 0.9445]], "relaxed_in": "r²SCAN+rVV10", "before_relaxation": {"source": "a measured one from the Crystallography Open Database", "space_group": "P-1", "cell": {"a": 7.341, "b": 7.661, "c": 8.518, "alpha": 68.29, "beta": 65.73, "gamma": 83.83}, "sites": [["P", "2i", 0.1651, 0.1216, 0.2399], ["P", "2i", 0.2147, 0.7759, 0.5184], ["O", "2i", 0.0213, 0.2366, 0.3644], ["O", "2i", 0.0449, 0.0068, 0.2069], ["O", "2i", 0.2498, 0.6473, 0.4164], ["O", "2i", 0.2614, 0.9899, 0.3796], ["O", "2i", 0.3264, 0.2559, 0.0855], ["O", "2i", 0.3269, 0.7525, 0.6341], ["N", "2i", 0.158, 0.6428, 0.1019], ["N", "2i", 0.2667, 0.2651, 0.5909], ["N", "2i", 0.277, 0.8048, 0.9548], ["N", "2i", 0.289, 0.2329, 0.7602], ["H", "2i", 0.169, 0.193, 0.624], ["H", "2i", 0.17, 0.629, 0.205], ["H", "2i", 0.187, 0.272, 0.826], ["H", "2i", 0.208, 0.547, 0.076], ["H", "2i", 0.228, 0.902, 0.975], ["H", "2i", 0.243, 0.379, 0.537], ["H", "2i", 0.278, 0.806, 0.846], ["H", "2i", 0.377, 0.242, 0.512], ["H", "2i", 0.392, 0.298, 0.734], ["H", "2i", 0.402, 0.797, 0.946]]}}, "measured": ["Measured at an unlisted temperature: a = 7.341 Å, b = 7.661 Å, c = 8.518 Å, α = 68.29°, β = 65.73° and γ = 83.83° (Thabet et al., Journal of Solid State Chemistry, 1992; COD 1007232). The relaxed volume is 3.5% smaller. In the measured cell, the relaxed fractional coordinates put every atom but H within 0.10 Å of its measured place, and every H within 0.23 Å. A measured place of H is often rough, above all where it was found with X-rays, which hardly see H and put it too near the atom that it is bonded to."], "notes_on_the_results": {"notes": ["DFT reaches this structure both by itself and after a learned potential has taken the relaxation's first steps. No distortion of lower symmetry was looked for, except any that an order of spins or orbitals brings, so the crystal may be unstable against one.", "Through its 4 O, each P shares corners with 2 P (P–O–P 131 to 132°). That count leaves out N.", "The strongest bonds, judged by their lengths, form separate P₄O₁₂ and N₂H₅ groups, and the shortest contact between those is O–H at 1.73 Å. Between atoms other than H it is O–N at 2.73 Å.", "The formation energy is relative to black P (measured enthalpies usually start from red P or else from white P, which lies higher), O₂ molecules, N₂ molecules and H₂ molecules.", "Learned potentials relaxed some other structures of this formula and put them higher, and DFT didn't calculate them, so one may still be lower.", "The relaxed crystal is itself among the listed phases, and the Materials Project or the COD lists a sample in its space group.", "No moments survive from a start with parallel spins.", "The band gap is indirect, from the zone-boundary point k = (0.5, 0.5, 0.5) to Γ. The least direct gap lies at Γ. Here k is in the reciprocal axes of the conventional cell."]}, "run_times": {"relaxation_and_ground_state": ["The learned potential PET-MAD, first guess at the structure, which DFT may not use (44 atoms): 33 s on 4 vCPUs (AMD EPYC).", "r²SCAN+rVV10 single point, 2 runs (44 atoms, 3×3×3 k-mesh, spin-polarised): 11 to 13 s each on 16 vCPUs (AMD EPYC).", "r²SCAN+rVV10 relaxation, 3 runs (44 atoms): from 15 s (100 k-points, 2 steps) to 22 s (3×3×3 k-mesh, 12 steps) on 16 vCPUs (AMD EPYC), summing to 54 s.", "r²SCAN+rVV10 single point with band energies, 3 runs (44 atoms, 36 k-points): from 6 s (bands at 15 k-points) to 26 s (bands at 125 k-points) on 16 vCPUs (AMD EPYC), summing to 43 s.", "Together these used 34 vCPU-minutes."]}}